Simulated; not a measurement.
{"formula": "Cs3PdO2", "space_group": "Pnnm", "property": "orbital make-up of the electronic states", "method": {"name": "r²SCAN+rVV10, with Löwdin's projections of the states", "program": "our DFT code", "known_error": "In our tests on 61 crystals, our DFT code and VASP agreed within 0.05 eV on a centre and 1 point on a share nine times in ten, but another choice of orbitals often changes a share by 10 to 60% of itself, and typically moves a centre by 0.1 eV, or by 0.3 for an early metal's d and 0.7 for a metal's p."}, "notes": ["Our DFT code projects the states on free atoms' orbitals, made orthogonal by Löwdin's method, and our own script averages over energy, so counts and shares are approximate.", "The remaining notes are on the crystal's structure and ground state.", "Without a U, the gap in r²SCAN+rVV10 of a compound with moments on an open d shell can be several times too narrow.", "r²SCAN+rVV10 can choose the wrong magnetic order, or give one to a crystal that really has none."], "structure": {"cell": {"a": 6.244, "b": 11.593, "c": 4.674}, "sites": [["Cs", "2a", 0, 0, 0], ["Cs", "4g", 0.412, 0.2308, 0], ["Pd", "2c", 0, 0.5, 0], ["O", "4g", 0.2355, 0.6095, 0]], "relaxed_in": "r²SCAN+rVV10", "starting_structure": "a calculated one from the Alexandria database"}, "values": {"filled_shells": null, "shares_of_the_band_edges_percent": null}, "ground_state": {"method": "r²SCAN+rVV10", "program": "our DFT code", "energy_above_hull_meV_per_atom": 36, "magnetic_order": "antiferromagnetic"}, "notes_on_the_results": {"notes": ["A run for this analysis departs from the ground state's: the bands overlap by at least 0.12 eV where they had a gap of 0.23, though this report still divides filled states from empty ones at the valence-band top. So one of the two isn't converged, or they are in different states. For that reason its figures, which follow, don't count as the crystal's values. Filled states per atom, of the shells that this analysis covers, with their centre, and in brackets their mean energies around the 10% and the 90% mark: Cs 5p, 5.9 electrons at −9.60 eV (−10.39 to −8.96); Pd 4d, 9.1 electrons at −2.47 eV (−4.53 to −0.59); O 2p, 5.3 electrons at −2.79 eV (−4.96 to −0.68). Energies are from the valence-band top, and states are counted down to −12 eV, or −17 for Cs 5p. A shell may have gaps between its marks, and a little weight in a distant band can pull either one far out.", "A run for this analysis departs from the ground state's: the bands overlap by at least 0.12 eV where they had a gap of 0.23, though this report still divides filled states from empty ones at the valence-band top. So one of the two isn't converged, or they are in different states. For that reason its figures, which follow, don't count as the crystal's values. States within 0.3 eV of the valence-band top: 47% Pd 4d, 47% O 2p and 7% in other orbitals. The highest filled state itself is 49% O 2p, 45% Pd 4d and 6% in other orbitals. States within 0.3 eV of the conduction-band bottom: 49% O 2p, 45% Pd 4d and 5% in other orbitals. The lowest empty state itself is 47% Pd 4d, 45% O 2p and 8% in other orbitals. The analysis covers only Pd 4d and O 2p, so any other shell, such as the s of Cs and Pd, counts among the other orbitals, however large its part."]}, "run_times": {"this_property": ["Our DFT code, r²SCAN+rVV10 single point with density of states, 2 runs (24 atoms, 320-point k-mesh for the density of states, spin-polarised): 1.7 min (48 k-points) and 2.1 min (144 k-points) on 16 vCPUs (AMD EPYC)."]}}